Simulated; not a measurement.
{"material": "amorphous In₆₆Mg₂₉Ge₅ oxide", "family": "amorphous oxide semiconductors", "design": {"base": "In", "second": "Ge", "second_percent": 5, "third": "Mg", "third_percent": 29, "fourth": null, "fourth_percent": 0}, "nominal_atomic_percent": {"Ge": 2.1, "In": 27.73, "Mg": 12.18, "O": 57.98}, "method": "One cell of this glass, which learned potentials quenched from the melt and DFT then relaxed. One cell's values scatter about the glass's. Springs kept the hot anions from pairing. So fast a quench leaves more disorder than a real glass has, and the composition may really crystallise or unmix. VASP then calculated the cells in r²SCAN+rVV10 at one k-point, without spin. A cell counts as relaxed if no force is over 0.15 eV/Å. A learned potential proposes how the ions follow a strain or a field, and directions in which it slides are pinned. That can leave one cell's modulus a fifth too high. The moduli are Voigt's averages, an upper bound. Neighbours are counted within 1.32 times the cation's usual distance to its three nearest anions, and their means are over the cations. The mean bond length averages each kind of bond's median. The formation energy is from the elements' crystals and molecules, whose runs had their own cutoff and k-meshes, with no correction. The electrons' responses are plain r²SCAN's. The spectrum is of independent electrons on a finer mesh, with the empty bands raised by HSE06's shift. Tauc's line is fitted where α is 30,000 to 200,000 per cm, and no gap is given where it ends well below the cells' lowest transitions. The index is at 633 nm, from ε∞ in a finite field, with that spectrum's dispersion.", "check_against_measurements": {"summary": "Against measurements on dense films and bulk glasses of oxides and oxynitrides, this method's mean error, and its root-mean-square error in a change, were: density 1% low and 5% (45 cases); Young's modulus 18% low and 21% (29 cases); index 1% high and 3% (34 cases); dielectric constant κ 3% low and 37% (76 cases); Tauc gap 13% low and 23% (31 cases, and 1 with no value). Over amorphous materials of all sorts, they were 1% high and 2% for 50 bond lengths, and 1% high and 13% for 53 coordination numbers. No formation energy or thermal conductivity was compared.", "properties": {"density": {"bar": "met", "least_change_taken_as_resolved": "12%"}, "Young's modulus": {"bar": "missed, with an error in a change of 21% (23% among films), against a bar of 11% and 64% for predicting no change", "least_change_taken_as_resolved": "26%"}, "refractive index": {"bar": "missed, with an error in a change of 4.1% among films, against a bar of 3.5% and 19% for predicting no change", "least_change_taken_as_resolved": "7%"}, "dielectric constant κ": {"bar": "missed, with an error in a change of 37% (45% among films), against a bar of 15% and 90% for predicting no change", "least_change_taken_as_resolved": "57%"}, "mean bond length": {"bar": "missed, with an error in a change of 2.7% among films, against a bar of 2% and 22% for predicting no change", "least_change_taken_as_resolved": "4%"}, "mean coordination number": {"bar": "missed, with an error in a change of 13% (15% among films), against a bar of 10% and 69% for predicting no change", "least_change_taken_as_resolved": "17%"}}}, "atoms_in_the_cell": {"Ge": 2, "In": 28, "Mg": 13, "O": 59}, "density_g_per_cm3": 5.888, "youngs_modulus_gpa": 122.888, "mean_coordination": 5.372, "mean_bond_length_angstrom": 2.114, "formation_energy_ev_per_atom": -2.073, "bulk_modulus_gpa": 121.765, "shear_modulus_gpa": 46.136, "failures": [], "structure_from_the_learned_potential": {"cubic_cell_side_angstrom": 10.941, "positions_angstrom": {"Ge": [[8.485, 0.962, 10.876], [2.714, 5.917, 8.092]], "In": [[9.072, 5.488, 0.837], [1.014, 3.441, 6.476], [2.419, 0.744, 2.661], [10.239, 9.512, 0.617], [10.84, 8.644, 3.837], [5.376, 1.873, 2.963], [2.629, 6.982, 3.024], [0.816, 3.991, 2.738], [6.341, 6.482, 7.706], [8.619, 5.625, 4.491], [3.318, 3.895, 0.777], [9.088, 8.83, 6.882], [7.743, 10.634, 4.291], [6.033, 4.981, 2.757], [2.461, 9.548, 0.24], [0.273, 6.396, 6.055], [3.515, 3.969, 4.781], [6.86, 0.775, 7.828], [7.786, 8.239, 2.074], [5.134, 9.681, 2.506], [4.413, 9.036, 8.096], [4.538, 0.942, 5.758], [2.449, 0.797, 7.754], [10.158, 1.008, 8.187], [0.695, 3.951, 9.66], [7.065, 8.76, 9.98], [4.234, 3.486, 8.51], [10.804, 0.722, 4.586]], "Mg": [[5.519, 7.395, 4.821], [2.757, 9.281, 5.018], [6.299, 3.632, 0.015], [4.777, 6.95, 0.186], [8.444, 2.821, 2.771], [1.171, 8.896, 8.419], [1.26, 6.796, 0.513], [8.986, 2.839, 5.624], [0.125, 1.55, 0.945], [6.546, 3.908, 6.076], [9.892, 7.182, 9.408], [8.082, 3.536, 8.792], [4.602, 0.624, 10.15]], "O": [[8.855, 7.653, 0.212], [6.836, 5.924, 5.702], [6.606, 0.287, 2.596], [8.085, 10.211, 0.225], [10.705, 7.753, 7.661], [1.3, 3.083, 0.533], [2.095, 5.339, 1.8], [9.589, 7.356, 5.047], [5.246, 2.836, 4.958], [6.624, 3.164, 1.917], [1.569, 7.62, 4.935], [8.615, 10.556, 8.01], [4.461, 5.704, 3.898], [7.65, 3.823, 4.341], [1.339, 10.31, 4.075], [3.084, 10.325, 9.349], [3.079, 7.675, 0.806], [10.807, 5.722, 10.477], [9.39, 9.493, 2.534], [3.707, 4.972, 6.966], [3.929, 10.873, 1.106], [6.427, 0.076, 5.896], [10.626, 1.887, 6.276], [4.552, 2.658, 10.475], [1.545, 4.599, 4.68], [9.769, 4.464, 2.548], [8.911, 1.477, 4.15], [8.08, 7.653, 8.374], [2.631, 2.14, 5.812], [3.974, 8.401, 3.725], [2.67, 7.64, 8.14], [9.137, 1.911, 1.221], [3.483, 2.801, 2.645], [7.726, 2.565, 7.066], [5.072, 5.141, 0.859], [10.029, 4.613, 5.84], [2.962, 5.132, 9.672], [9.593, 9.972, 5.223], [10.012, 3.013, 8.815], [7.865, 4.657, 10.404], [3.416, 10.237, 6.575], [7.341, 1.841, 9.862], [6.16, 4.403, 8.156], [6.744, 8.731, 3.832], [5.996, 8.372, 0.989], [5.266, 7.924, 6.634], [1.086, 5.272, 7.685], [4.095, 0.262, 3.813], [0.677, 1.92, 2.975], [5.854, 10.302, 9.142], [10.164, 0.532, 10.299], [2.016, 2.761, 8.407], [5.414, 7.476, 9.374], [0.624, 8.488, 10.294], [7.733, 6.186, 2.529], [0.687, 7.653, 2.202], [1.068, 10.752, 1.205], [0.726, 10.635, 7.731], [4.665, 1.513, 7.905]]}}, "structure_relaxed_by_dft": {"cubic_cell_side_angstrom": 10.922, "positions_angstrom": {"Ge": [[8.459, 0.945, 10.879], [2.712, 5.912, 8.076]], "In": [[9.055, 5.477, 0.838], [1.004, 3.433, 6.469], [2.42, 0.746, 2.658], [10.243, 9.475, 0.637], [10.818, 8.641, 3.839], [5.374, 1.878, 2.948], [2.628, 6.978, 3.009], [0.809, 3.98, 2.732], [6.331, 6.465, 7.69], [8.604, 5.6, 4.47], [3.305, 3.903, 0.77], [9.058, 8.799, 6.861], [7.759, 10.618, 4.257], [6.013, 4.979, 2.754], [2.461, 9.533, 0.239], [0.273, 6.374, 6.034], [3.496, 3.966, 4.758], [6.846, 0.765, 7.813], [7.778, 8.229, 2.068], [5.134, 9.675, 2.498], [4.41, 9.03, 8.082], [4.532, 0.942, 5.741], [2.437, 0.789, 7.744], [10.127, 0.991, 8.192], [0.689, 3.942, 9.643], [7.055, 8.745, 9.965], [4.222, 3.47, 8.494], [10.815, 0.723, 4.601]], "Mg": [[5.511, 7.396, 4.809], [2.751, 9.244, 5.025], [6.283, 3.63, 0.011], [4.772, 6.943, 0.188], [8.428, 2.81, 2.771], [1.158, 8.874, 8.396], [1.253, 6.788, 0.507], [8.963, 2.816, 5.617], [0.126, 1.54, 0.949], [6.526, 3.894, 6.066], [9.877, 7.154, 9.384], [8.069, 3.526, 8.782], [4.606, 0.627, 10.146]], "O": [[8.859, 7.637, 0.216], [6.816, 5.909, 5.674], [6.616, 0.301, 2.57], [8.056, 10.178, 0.254], [10.683, 7.732, 7.637], [1.302, 3.065, 0.527], [2.069, 5.343, 1.792], [9.569, 7.336, 5.024], [5.229, 2.839, 4.946], [6.62, 3.169, 1.908], [1.566, 7.596, 4.914], [8.589, 10.512, 8.015], [4.433, 5.708, 3.882], [7.633, 3.791, 4.34], [1.358, 10.289, 4.072], [3.085, 10.32, 9.337], [3.077, 7.661, 0.813], [10.79, 5.704, 10.465], [9.365, 9.504, 2.549], [3.69, 4.952, 6.941], [3.933, 10.867, 1.099], [6.437, 0.096, 5.86], [10.6, 1.878, 6.288], [4.541, 2.656, 10.458], [1.525, 4.609, 4.674], [9.745, 4.466, 2.557], [8.923, 1.471, 4.135], [8.067, 7.622, 8.367], [2.61, 2.134, 5.778], [3.969, 8.4, 3.717], [2.668, 7.638, 8.108], [9.127, 1.923, 1.221], [3.477, 2.82, 2.64], [7.712, 2.556, 7.066], [5.06, 5.136, 0.855], [9.998, 4.593, 5.841], [2.965, 5.124, 9.659], [9.593, 9.958, 5.23], [9.988, 2.997, 8.816], [7.848, 4.656, 10.38], [3.411, 10.221, 6.561], [7.321, 1.832, 9.857], [6.143, 4.391, 8.143], [6.736, 8.725, 3.823], [5.983, 8.351, 0.986], [5.272, 7.92, 6.624], [1.079, 5.264, 7.686], [4.107, 0.282, 3.792], [0.68, 1.915, 2.973], [5.849, 10.286, 9.132], [10.144, 0.504, 10.3], [2.015, 2.752, 8.394], [5.399, 7.462, 9.354], [0.636, 8.461, 10.265], [7.716, 6.177, 2.521], [0.669, 7.692, 2.166], [1.076, 10.734, 1.21], [0.714, 10.608, 7.71], [4.659, 1.506, 7.879]]}}, "run_times": ["melt and quench on the learned potential PET-MAD-S 1.6 (with VASP's single points, to correct its pressure), 6 runs (100 to 102 atoms): 2,107 to 5,310 s each on 16 vCPUs (AMD EPYC, Intel Xeon).", "r²SCAN+rVV10 relaxation in VASP, 6 runs (100 to 102 atoms): 624 to 5,277 s each on 16 vCPUs (AMD EPYC, Intel Xeon).", "r²SCAN response to a field in VASP, 4 runs (100 to 102 atoms): 1,256 to 3,147 s each on 16 vCPUs (AMD EPYC).", "r²SCAN+rVV10 force constants in VASP, 4 runs (100 to 102 atoms): 1,172 to 1,910 s each on 16 vCPUs (AMD EPYC, Intel Xeon).", "r²SCAN+rVV10 elastic constants in VASP, 6 runs (100 to 102 atoms): 1,970 to 4,486 s each on 16 vCPUs (AMD EPYC).", "HSE06 levels in VASP, 4 runs (100 to 102 atoms): 195 to 313 s each on 16 vCPUs (AMD EPYC, Intel Xeon).", "r²SCAN optical spectrum in VASP, 4 runs (100 to 102 atoms): 1,021 to 1,804 s each on 16 vCPUs (AMD EPYC, Intel Xeon)."]}